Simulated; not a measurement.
{"formula": "CaPd3P", "space_group": "Aea2", "property": "surface energy and work function", "of": {"face": "(1 1 1)", "terminations": ["P, with P at 0.08 Å and Ca2Pd3 at 1.13 Å beneath it as cut", "Ca2Pd2, with Pd at 0.17 Å beneath it as cut"]}, "method": {"name": "r²SCAN on a slab", "program": "dft", "known_error": "In our r²SCAN tests, work functions were 0.2 eV too low on average and up to 0.7 (37 faces of 16 crystals), and five elements' mean surface energies within 21% of measurement; compounds' are untested."}, "notes": ["The surface stress is rough: in our test on one face of a metal, it went from 0.8 to 1.9 N/m with the mesh and the thickness.", "The cut breaks 17.4 Ca–Pd (2.98 to 3.43 Å), 10.1 Pd–Pd (2.83 to 3.07 Å), 8.7 Pd–P (2.29 to 2.42 Å) and 5.8 Ca–P (3.04 to 3.21 Å) bonds per nm², for the two new faces together.", "The slab's two sides differ, so its energy and stress are their means, and any pair of numbers is in the order of the terminations.", "The slab is bare and stoichiometric. A learned potential (PET-OMat) chose its cut and starting positions, from which r²SCAN relaxed it, with its middle held. A reconstruction may have been missed, and no other thickness was tried."], "values": {"mean_surface_energy_J_per_m2": 1.2, "work_function_eV": [4.59, 4.06], "mean_tensile_surface_stress_averaged_over_directions_N_per_m": 1.2, "outer_atoms_move_out_from_slab_middle_A": [{"P": -0.17}, {"Pd": {"least": -0.3, "greatest": -0.18}, "Ca": -0.16}]}, "structure": {"cell": {"a": 8.895, "b": 9.136, "c": 8.773}, "sites": [["Ca", "4a", 0, 0, 0], ["Ca", "4a", 0, 0, 0.449], ["Pd", "8b", 0.0434, 0.219, 0.7096], ["Pd", "8b", 0.2161, 0.2524, 0.9809], ["Pd", "8b", 0.2221, 0.4497, 0.2298], ["P", "8b", 0.1946, 0.1865, 0.2399]], "relaxed_in": "r²SCAN", "starting_structure": "a calculated one from the Open Quantum Materials Database", "slab": {"atoms": 40, "thickness_A": 10.3, "surface_cell": {"a": 6.33, "b": 10.92, "gamma": 88.7}}}, "ground_state": {"method": "r²SCAN", "program": "dft", "energy_above_hull_meV_per_atom": 0, "magnetic_order": "none"}, "notes_on_the_results": {"notes": ["Another cut of this face gives 1.19 J/m², as the mean of its two sides."]}, "run_times": {"this_property": ["The learned potential PET-OMat, first guess at the structure, which DFT may not use (20 atoms): 8 s on 4 vCPUs (AMD EPYC).", "The learned potential PET-OMat, screening and relaxations of candidate slabs, 3 runs (at most 112 atoms): from 1.7 min (1 face) to 3.4 min (12 faces) on 16 vCPUs, summing to 7.3 min.", "r²SCAN relaxation in a fixed cell, 6 runs (cell with vacuum): from 80 s (40 atoms, 30 k-points, 6 steps) to 5.3 min (80 atoms, 20 k-points, 6 steps) on 16 vCPUs, summing to 18 min.", "r²SCAN single point, 10 runs: from 29 s (20 atoms, 648 k-points) to 5.3 min (80 atoms, 42 k-points, cell with vacuum) on 16 vCPUs, summing to 23 min.", "Together these used 13 vCPU-hours.", "These runs were for 6 cuts of its faces together."]}}